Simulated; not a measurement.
{"formula": "LaMoPO", "space_group": "P4/nmm", "property": "orbital make-up of the electronic states", "method": {"name": "r²SCAN, with Löwdin's projections of the states", "program": "our DFT code", "known_error": "In our tests on 61 crystals, our DFT code and VASP agreed within 0.05 eV on a centre and 1 point on a share nine times in ten, but another choice of orbitals often changes a share by 10 to 60% of itself, and typically moves a centre by 0.1 eV, or by 0.3 for an early metal's d and 0.7 for a metal's p."}, "notes": ["Our DFT code projects the states on free atoms' orbitals, made orthogonal by Löwdin's method, and our own script averages over energy, so counts and shares are approximate.", "A shell's centre is the mean energy of the middle 80% of its filled states, over all its element's atoms, and its marks are the means around their 10% and 90% points. Its count includes its share of the bonds, so a formally empty shell has one too.", "What a shell has below the lowest energy that is counted, as in the 2s bands of N, O and F, is left out, so its count can be short.", "Energies are from the Fermi level, and states are counted down to −12 eV. A shell may have gaps between its marks, so its centre is a mean and needn't be a level. Weight in a distant band can pull a mark far out, and the centre too.", "Densities of states are of both spins, and are converged to about 5%, except beside narrow peaks and in dips. Those at the Fermi level are averaged over about 0.1 eV, so beside a steep edge they take in its tail.", "The rest of the states lies in shells that aren't named, such as most elements' outer s, or in no orbital, as between the atoms. Most metals' empty p shells aren't projected on, so their neighbours' counts and shares take in part of that weight.", "The d shell of La is wide enough to take in part of the neighbours' states, so its weight in the filled states and at the Fermi level can be too high.", "The f shell of La is empty in the free atom, so its count is mixed in from other states, and its weight in the filled states and at the Fermi level depends much on the projection."], "values": {"filled_shells": {"La 5d": {"electrons_per_atom": 1.4, "centre_eV": -4.14, "lower_mark_eV": -6.2, "upper_mark_eV": -1.9}, "La 4f": {"electrons_per_atom": 0.2, "centre_eV": -3.21, "lower_mark_eV": -4.6, "upper_mark_eV": -1.1}, "Mo 4d": {"electrons_per_atom": 5.3, "centre_eV": -2.77, "lower_mark_eV": -6.0, "upper_mark_eV": -0.6}, "P 3p": {"electrons_per_atom": 3.6, "centre_eV": -3.7, "lower_mark_eV": -5.2, "upper_mark_eV": -1.6}, "O 2p": {"electrons_per_atom": 4.6, "centre_eV": -3.82, "lower_mark_eV": -4.7, "upper_mark_eV": -2.8}}, "states_at_the_fermi_level_per_eV_per_atom": 0.31, "mean_states_per_eV_per_atom_in_ranges_from_the_fermi_level": {"−1.5 to 0 eV": 0.34, "−0.3 to 0 eV": 0.3, "0 to 0.3 eV": 0.31, "0 to 1.5 eV": 0.44}, "shares_at_the_fermi_level_percent": {"Mo 4d": 81, "P 3p": 7, "La 5d": 3, "La 4f": 2, "O 2p": 1, "the rest": 6}, "states_at_the_fermi_level_per_eV_per_atom_of_its_element": {"La 5d": 0.041, "La 4f": 0.019, "Mo 4d": 1.0, "P 3p": 0.09, "O 2p": 0.012}}, "structure": {"origin_choice": 2, "cell": {"a": 3.926, "c": 9.349}, "sites": [["La", "2c", 0.25, 0.25, 0.3623], ["Mo", "2a", 0.75, 0.25, 0], ["P", "2c", 0.25, 0.25, 0.8332], ["O", "2b", 0.75, 0.25, 0.5]], "relaxed_in": "r²SCAN", "starting_structure": "a calculated one from the Open Quantum Materials Database"}, "ground_state": {"method": "r²SCAN", "program": "our DFT code", "energy_above_hull_meV_per_atom": 20, "magnetic_order": "none"}, "notes_on_the_results": {"notes": ["Within 1.5 eV of the Fermi level the density of states, per eV and atom and averaged over about 0.1 eV, is highest (0.89) at +1.30 eV. Within 1.5 eV of the Fermi level it is lowest (0.15) at −0.35 eV."]}, "run_times": {"this_property": ["Our DFT code, r²SCAN single point with density of states (8 atoms, 324 k-points, 2,023-point k-mesh for the density of states): 6 s on 16 vCPUs (AMD EPYC)."]}}